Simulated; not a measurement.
{"formula": "CePt", "space_group": "Cmcm", "property": "a calculation that gave no result", "of": "relaxed structure and ground state", "method": {"name": "vdW-DF2", "program": "VASP 6.6.1", "in_general": "The crystal is relaxed with density functional theory in VASP, a plane-wave PAW code, using vdW-DF2, a nonlocal van der Waals functional, with spin. DFT starts from a learned potential's guess (PET-MAD or PET-OMat) where that lies near the starting structure, and from the starting structure too where the guess goes far. A few collinear magnetic orders are tried wherever a moment survives, and the relaxation keeps the starting symmetry unless such an order lowers it. All this is at 0 K, for perfectly ordered crystals, without zero-point energy, spin–orbit coupling or a Hubbard U. VASP gives the energies, forces and stresses, and our own optimiser moves the atoms and the cell, with the stress corrected for the finite cutoff."}, "notes": ["Its times may leave out other runs that it had begun."], "structure": {"relaxed_in": null, "starting_structure": "a measured one from the Crystallography Open Database", "before_relaxation": {"space_group": "Cmcm", "cell": {"a": 3.884, "b": 10.845, "c": 4.516}, "sites": [["Ce", "4c", 0, 0.1362, 0.25], ["Pt", "4c", 0, 0.414, 0.25]]}}, "notes_on_the_results": {"notes": ["The electrons settled in another state when the bands were calculated."]}, "run_times": {"this_calculation": ["VASP, vdW-DF2 single point, 22 runs: from 86 s (4 atoms, 216 k-points, light settings) to 49 min (8 atoms, 120 k-points, spin-polarised, light settings) on 16 vCPUs, summing to 6.5 h.", "The learned potential PET-OMat, finite-difference Hessian to precondition DFT's relaxation, 7 runs: from 7 s to 15 s (both of those: 4 atoms) on 4 vCPUs, summing to 78 s.", "VASP, vdW-DF2 relaxation, 7 runs (spin-polarised): from 16 min (4 atoms, 200 k-points, 6 steps) to 69 min (4 atoms, 1,050 k-points, 8 steps) on 16 vCPUs, summing to 4.7 h.", "VASP, vdW-DF2 single point with band energies, 3 runs (8 atoms, 200 k-points, bands at 124 k-points, spin-polarised): 20 to 38 min each on 16 vCPUs, summing to 94 min.", "Together these used 203 vCPU-hours."]}}